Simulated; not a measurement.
{"material": "amorphous P₀.₇Si₀.₃O₂.₀₁N₀.₂₂ on GaN", "family": "amorphous insulators on GaN and silicon carbide", "design": {"channel": "GaN", "host": "P", "guest": "Si", "share": 0.3, "nitrogen": 0.1}, "what": "one cell of amorphous P₀.₇Si₀.₃O₂.₀₁N₀.₂₂", "formula": "N8O68P24Si10", "method": "Quenched from the melt with the learned potential PET-MAD, which also gave the vibrations, and relaxed with its cell in r²SCAN (our DFT code). The gap with vibrations is from one snapshot, so its difference from the gap at rest is noisy. A gap is at Γ. It passes over one filled level for every 20 anions, and up to as many empty ones that are spread over fewer than ten atoms. The optical permittivity is from r²SCAN in VASP.", "check_against_measurements": {"summary": "Barriers for holes were compared with 18 photoemission values from three groups, mostly of simple oxides on GaN. A change of insulator within one group's values was 0.63 eV off, against 1.03 eV for predicting no change, but among the metal oxides alone it was hardly better than predicting no change. Barriers for electrons failed the same check (1.6 eV off, no better than no change), and oxynitrides, the interface's own dipole and the other properties are unchecked.", "properties": {"barrier for holes": {"bar": "missed, with an error in a change of 0.63 eV, where 0.5 was allowed and predicting no change gives 1.03", "least_change_taken_as_resolved": "0.65 eV"}}, "failed": {"barrier for electrons": "an error in a change of 1.63 eV, against a bar of 0.50 and 1.60 for predicting no change"}}, "known_limit": "Against 12 measured cases on GaN and SiC, ten of this method's conduction edges were within about 0.8 eV, as often high as low. MgO's was about 3 eV too low, and that of an oxide of Al and Ti 1.5 eV too high. So a change in the barrier for electrons between insulators was no better than predicting none.", "caveats": ["By our own rule, a cell is partly crystallised if its cations' strongest Bragg peak is over half a perfect crystal's. Glassy ones have 0.15 to 0.4 of it, and some lie between.", "The hybrid's gaps of these glasses can miss those of real films by about 2 eV either way. Silica's is 9.9 eV against a measured 8.9 (Afanas'ev and Stesmans, 2000), and MgO's barriers on GaN are 2.3 eV for holes and 0.1 for electrons, against a measured 1.2 and 2.8 (Supardan and colleagues, 2019)."], "quench_ps": 13.8, "partly_crystallised": false, "density_g_cm3": 2.206, "optical_permittivity_zz": 2.219, "gap_ev": {"r2scan": 4.974, "hse06": 6.013, "dielectric_dependent_pbe0": 8.8, "dielectric_dependent_pbe0_with_vibrations": 8.305}, "cations": {"P": {"anions_around": 4.0, "median_bond_angstrom": 1.566}, "Si": {"anions_around": 4.0, "median_bond_angstrom": 1.625}}, "largest_force_left_ev_angstrom": 0.032, "structure_from_learned_potential": {"lattice_angstrom": [[11.952, 0.0, 0.0], [0.0, 11.952, 0.0], [0.0, 0.0, 11.952]], "sites_fractional": [["O", 0.0707, 0.0655, 0.6615], ["Si", 0.5999, 0.9418, 0.0357], ["O", 0.4366, 0.6635, 0.0817], ["N", 0.0137, 0.0833, 0.4243], ["O", 0.448, 0.4839, 0.1897], ["O", 0.1335, 0.2094, 0.2849], ["Si", 0.8354, 0.2314, 0.8388], ["O", 0.2275, 0.0065, 0.5187], ["P", 0.2437, 0.1081, 0.019], ["O", 0.9674, 0.8782, 0.3799], ["P", 0.338, 0.503, 0.8656], ["O", 0.6233, 0.1594, 0.2506], ["N", 0.8304, 0.0244, 0.2913], ["O", 0.9157, 0.7191, 0.0138], ["O", 0.3688, 0.9687, 0.3644], ["O", 0.6957, 0.8796, 0.715], ["P", 0.9979, 0.4779, 0.1611], ["O", 0.9155, 0.1527, 0.7645], ["O", 0.5845, 0.5603, 0.327], ["O", 0.7511, 0.5976, 0.5333], ["P", 0.6036, 0.8693, 0.8062], ["P", 0.4623, 0.7707, 0.1538], ["P", 0.8462, 0.2016, 0.0815], ["O", 0.5738, 0.7392, 0.8071], ["O", 0.8118, 0.8047, 0.5578], ["O", 0.1914, 0.8963, 0.2981], ["O", 0.7543, 0.2809, 0.1309], ["P", 0.3093, 0.8561, 0.3289], ["N", 0.3593, 0.8016, 0.2231], ["O", 0.8646, 0.7549, 0.7586], ["O", 0.8864, 0.2468, 0.9683], ["P", 0.5822, 0.4928, 0.2128], ["O", 0.86, 0.8847, 0.127], ["O", 0.8193, 0.5331, 0.7151], ["O", 0.3597, 0.4045, 0.7995], ["Si", 0.0827, 0.249, 0.1652], ["N", 0.8884, 0.9613, 0.6713], ["P", 0.0539, 0.2159, 0.3945], ["N", 0.0386, 0.4953, 0.7503], ["O", 0.4275, 0.7174, 0.6353], ["P", 0.8291, 0.847, 0.6852], ["O", 0.5736, 0.3582, 0.7636], ["O", 0.9717, 0.3036, 0.3763], ["O", 0.2104, 0.5339, 0.8776], ["Si", 0.6027, 0.6953, 0.3465], ["P", 0.0161, 0.6564, 0.3256], ["P", 0.9158, 0.4776, 0.7845], ["P", 0.9519, 0.9927, 0.3367], ["N", 0.5471, 0.27, 0.0734], ["O", 0.5267, 0.7477, 0.4444], ["O", 0.0816, 0.8391, 0.1094], ["Si", 0.8136, 0.7035, 0.4709], ["O", 0.9518, 0.2157, 0.1567], ["P", 0.5591, 0.4286, 0.6542], ["Si", 0.4241, 0.7898, 0.5233], ["O", 0.0324, 0.0145, 0.2247], ["O", 0.3764, 0.4876, 0.9939], ["O", 0.4004, 0.1335, 0.4984], ["O", 0.0617, 0.6657, 0.8802], ["O", 0.5624, 0.1614, 0.6804], ["O", 0.1611, 0.2004, 0.0658], ["O", 0.1367, 0.2138, 0.4981], ["O", 0.946, 0.7077, 0.2266], ["P", 0.9701, 0.0312, 0.7477], ["P", 0.4893, 0.1787, 0.0025], ["O", 0.8805, 0.4551, 0.1417], ["N", 0.8052, 0.0794, 0.0712], ["O", 0.5646, 0.5521, 0.7028], ["O", 0.5051, 0.9396, 0.7935], ["O", 0.5678, 0.7497, 0.225], ["O", 0.0125, 0.9868, 0.8537], ["O", 0.043, 0.5611, 0.0598], ["P", 0.3573, 0.0214, 0.4925], ["Si", 0.112, 0.0809, 0.5364], ["O", 0.486, 0.2053, 0.8767], ["O", 0.3636, 0.1629, 0.0477], ["O", 0.4727, 0.4099, 0.5718], ["O", 0.6426, 0.5433, 0.1203], ["O", 0.0872, 0.3844, 0.1488], ["O", 0.1847, 0.6559, 0.7028], ["O", 0.0292, 0.5312, 0.2762], ["Si", 0.9551, 0.7938, 0.1233], ["O", 0.396, 0.6156, 0.8316], ["O", 0.3146, 0.7814, 0.4357], ["P", 0.9767, 0.62, 0.9641], ["O", 0.8867, 0.4287, 0.5426], ["Si", 0.4888, 0.6575, 0.7401], ["O", 0.8936, 0.5393, 0.9061], ["O", 0.8788, 0.3579, 0.7964], ["O", 0.7307, 0.7283, 0.3664], ["O", 0.9302, 0.6504, 0.4233], ["O", 0.4187, 0.9229, 0.5567], ["P", 0.7944, 0.9922, 0.1695], ["P", 0.792, 0.4873, 0.5894], ["Si", 0.136, 0.9407, 0.1807], ["P", 0.6279, 0.2566, 0.1777], ["O", 0.6622, 0.8885, 0.9265], ["P", 0.1264, 0.5877, 0.7841], ["O", 0.6831, 0.4165, 0.6011], ["O", 0.2294, 0.0116, 0.1111], ["O", 0.6121, 0.3716, 0.2502], ["O", 0.6718, 0.9422, 0.1516], ["O", 0.1265, 0.6972, 0.352], ["O", 0.4955, 0.8557, 0.0643], ["P", 0.5909, 0.2222, 0.7815], ["O", 0.2309, 0.0755, 0.9037], ["N", 0.7021, 0.2094, 0.848], ["P", 0.3678, 0.5506, 0.1094], ["O", 0.2569, 0.5683, 0.154], ["O", 0.5394, 0.059, 0.0142]]}, "structure_after_r2scan": {"lattice_angstrom": [[11.833, 0.019, 0.064], [0.019, 12.31, -0.031], [0.064, -0.031, 11.496]], "sites_fractional": [["O", 0.0767, 0.0455, 0.6766], ["Si", 0.5944, 0.9469, 0.0372], ["O", 0.4409, 0.6652, 0.0677], ["N", 0.0156, 0.0738, 0.435], ["O", 0.4526, 0.4962, 0.1923], ["O", 0.1291, 0.2101, 0.298], ["Si", 0.8348, 0.2298, 0.8351], ["O", 0.2344, 0.0021, 0.5209], ["P", 0.2379, 0.1153, 0.0136], ["O", 0.9727, 0.8758, 0.379], ["P", 0.3436, 0.5024, 0.859], ["O", 0.6249, 0.1714, 0.265], ["N", 0.8281, 0.0185, 0.3021], ["O", 0.9123, 0.7135, 0.0129], ["O", 0.3719, 0.9618, 0.3563], ["O", 0.6844, 0.8826, 0.7089], ["P", 0.9933, 0.4764, 0.1757], ["O", 0.9196, 0.157, 0.7556], ["O", 0.6002, 0.5665, 0.322], ["O", 0.7501, 0.6133, 0.5358], ["P", 0.597, 0.8636, 0.8079], ["P", 0.4629, 0.7687, 0.1453], ["P", 0.8457, 0.1971, 0.0842], ["O", 0.5798, 0.7348, 0.8097], ["O", 0.8118, 0.8159, 0.556], ["O", 0.1916, 0.8964, 0.2907], ["O", 0.7514, 0.278, 0.1251], ["P", 0.3075, 0.8528, 0.3258], ["N", 0.3593, 0.7888, 0.2227], ["O", 0.8527, 0.7634, 0.7652], ["O", 0.8911, 0.2389, 0.9669], ["P", 0.5896, 0.4958, 0.2068], ["O", 0.8517, 0.8808, 0.1295], ["O", 0.825, 0.5343, 0.7124], ["O", 0.3686, 0.4113, 0.7837], ["Si", 0.0788, 0.2513, 0.1751], ["N", 0.8808, 0.9659, 0.6822], ["P", 0.0485, 0.2059, 0.4121], ["N", 0.0392, 0.4775, 0.7572], ["O", 0.4343, 0.7186, 0.6337], ["P", 0.8215, 0.8542, 0.6895], ["O", 0.5826, 0.3565, 0.7542], ["O", 0.9591, 0.2859, 0.4019], ["O", 0.2134, 0.5246, 0.8786], ["Si", 0.6111, 0.6989, 0.3368], ["P", 0.0235, 0.6617, 0.329], ["P", 0.9124, 0.4702, 0.7864], ["P", 0.9528, 0.9887, 0.3422], ["N", 0.54, 0.2681, 0.0792], ["O", 0.5294, 0.751, 0.4348], ["O", 0.0758, 0.8434, 0.1009], ["Si", 0.8169, 0.7145, 0.4707], ["O", 0.9477, 0.2165, 0.1658], ["P", 0.5652, 0.4303, 0.6453], ["Si", 0.4284, 0.7927, 0.521], ["O", 0.0302, 0.0161, 0.2248], ["O", 0.3873, 0.4855, 0.9892], ["O", 0.4078, 0.1253, 0.4892], ["O", 0.0601, 0.6516, 0.8782], ["O", 0.5621, 0.1635, 0.6705], ["O", 0.1585, 0.2044, 0.0712], ["O", 0.1338, 0.2023, 0.5173], ["O", 0.9515, 0.7079, 0.2263], ["P", 0.9648, 0.0332, 0.7591], ["P", 0.4866, 0.1793, 0.0027], ["O", 0.8743, 0.4534, 0.1635], ["N", 0.8078, 0.0773, 0.0765], ["O", 0.5662, 0.5492, 0.7014], ["O", 0.4903, 0.9221, 0.8003], ["O", 0.5746, 0.7474, 0.2099], ["O", 0.9941, 0.0008, 0.8776], ["O", 0.036, 0.5545, 0.0668], ["P", 0.3647, 0.0165, 0.4878], ["Si", 0.1168, 0.0703, 0.5473], ["O", 0.4834, 0.2089, 0.8727], ["O", 0.3601, 0.1602, 0.0481], ["O", 0.4809, 0.412, 0.5575], ["O", 0.6471, 0.5374, 0.1043], ["O", 0.0822, 0.3835, 0.1629], ["O", 0.1819, 0.6336, 0.6919], ["O", 0.0304, 0.536, 0.2887], ["Si", 0.9508, 0.7946, 0.1214], ["O", 0.3942, 0.6162, 0.8286], ["O", 0.3119, 0.7865, 0.4408], ["P", 0.9724, 0.6128, 0.9676], ["O", 0.8938, 0.4559, 0.5194], ["Si", 0.4941, 0.6555, 0.7393], ["O", 0.8876, 0.5327, 0.9112], ["O", 0.8653, 0.3571, 0.7934], ["O", 0.739, 0.7352, 0.3576], ["O", 0.9391, 0.6641, 0.4333], ["O", 0.428, 0.9222, 0.5549], ["P", 0.7917, 0.9903, 0.175], ["P", 0.7967, 0.5018, 0.5787], ["Si", 0.1314, 0.9427, 0.173], ["P", 0.6263, 0.261, 0.1833], ["O", 0.661, 0.8912, 0.927], ["P", 0.1269, 0.5711, 0.7823], ["O", 0.6916, 0.4268, 0.5886], ["O", 0.2219, 0.0139, 0.0985], ["O", 0.6146, 0.3785, 0.2498], ["O", 0.6648, 0.9498, 0.1582], ["O", 0.1367, 0.7, 0.3485], ["O", 0.4886, 0.8619, 0.0613], ["P", 0.5913, 0.2232, 0.7748], ["O", 0.2243, 0.096, 0.891], ["N", 0.7005, 0.2066, 0.8474], ["P", 0.3733, 0.5552, 0.104], ["O", 0.2589, 0.5723, 0.1453], ["O", 0.5391, 0.0629, 0.0115]]}, "run_times": ["r²SCAN and HSE06 on the channel's crystal in our DFT code (4 atoms): 11 s on 16 vCPUs (Intel Xeon).", "melt, quench and vibrations of the glass with PET-MAD, 6 runs (110 atoms): 2,059 to 2,691 s each on 4 vCPUs (AMD EPYC).", "r²SCAN relaxation of the glass in our DFT code, with no result: 6,489 s on 16 vCPUs (Intel Xeon).", "r²SCAN relaxation of the glass in our DFT code, 5 runs (110 atoms): 301 to 938 s each on 16 vCPUs (Intel Xeon).", "levels of the glass in our DFT code, once with HSE06 and twice with dielectric-dependent PBE0, 5 runs (110 atoms): 314 to 472 s each on 16 vCPUs (Intel Xeon).", "melt and quench of the insulator on the channel with PET-MAD, 10 runs (296 atoms): 1,608 to 2,346 s each on 16 vCPUs (AMD EPYC).", "r²SCAN relaxation of the stack in our DFT code, 10 runs (386 atoms): 638 to 2,522 s each on 16 vCPUs (Intel Xeon)."]}